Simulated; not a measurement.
{"material": "amorphous Sn₄₄In₂₁Ga₁₈Al₁₇ oxide", "nominal_atomic_percent": {"Al": 6.25, "Ga": 6.62, "In": 7.72, "O": 63.24, "Sn": 16.18}, "how_its_cells_were_made": "The learned potential PET-MAD-S 1.6 cooled 6 melts of about 99 atoms (starting temperature 3100 to 3900 K) at 69 to 87 K/ps, with its pressure corrected to DFT's, to 45% of their starting temperature, and then to 300 K in a few ps. VASP, in r²SCAN+rVV10 without spin, then relaxed each glass's atoms and volume at 0 K. Springs kept the hot anions from pairing. So fast a quench leaves more disorder than a real glass has, and the composition may really crystallise or unmix.", "cell": "Number 2 of 6. One cell's values scatter about the glass's.", "atoms_in_the_cell": {"Al": 6, "Ga": 7, "In": 7, "O": 62, "Sn": 16}, "structure": {"method": "A learned potential's quench, last relaxed in r²SCAN+rVV10 by our DFT code.", "cubic_cell_side_angstrom": 10.586, "positions_angstrom": {"Al": [[10.55, 5.5, 10.27], [2.92, 1.39, 6.64], [9.38, 10.25, 10.34], [5.55, 2.93, 0.5], [0.99, 0.38, 2.03], [5.91, 1.98, 8.45]], "Ga": [[5.85, 5.95, 1.27], [7.96, 7.2, 9.48], [7.91, 1.62, 5.91], [9.83, 4.29, 5.41], [0.08, 1.14, 4.61], [6.52, 3.63, 3.5], [9.89, 2.43, 0.65]], "In": [[0.2, 7.81, 1.38], [1.95, 8.9, 9.03], [4.67, 6.93, 4.02], [4.92, 9.73, 9.51], [0.08, 1.12, 7.97], [2.02, 9.27, 5.2], [0.09, 7.01, 7.01]], "O": [[1.31, 1.68, 3.32], [0.97, 4.87, 5.95], [4.04, 6.53, 1.88], [1.0, 1.67, 0.66], [5.46, 5.62, 6.57], [3.16, 6.22, 5.18], [9.55, 6.91, 10.47], [6.33, 0.22, 8.56], [4.43, 1.14, 3.96], [6.74, 10.52, 5.98], [4.62, 2.27, 7.19], [7.2, 4.88, 2.17], [6.78, 7.24, 0.33], [10.03, 5.25, 3.75], [9.24, 1.41, 9.83], [4.91, 4.62, 0.44], [4.08, 7.96, 8.78], [0.69, 5.84, 8.69], [2.25, 3.84, 9.96], [7.47, 4.82, 4.81], [6.35, 7.15, 2.86], [2.02, 8.02, 7.08], [2.6, 10.46, 1.6], [9.36, 1.94, 2.29], [10.24, 3.25, 7.93], [3.52, 2.78, 1.48], [7.83, 10.36, 1.06], [4.7, 1.86, 9.93], [5.12, 8.1, 5.76], [3.75, 8.88, 3.75], [8.99, 7.9, 2.66], [7.1, 2.11, 4.34], [7.22, 2.79, 7.29], [9.54, 4.07, 10.45], [6.52, 9.93, 3.31], [9.22, 5.54, 6.62], [7.04, 7.75, 7.79], [2.78, 2.83, 5.52], [9.48, 8.76, 6.65], [8.33, 9.09, 9.45], [1.7, 7.48, 2.83], [1.16, 0.63, 6.12], [8.85, 0.68, 7.19], [2.03, 7.96, 0.24], [6.34, 2.39, 1.97], [10.41, 9.87, 1.18], [3.06, 0.03, 9.28], [3.29, 5.01, 7.55], [0.2, 9.96, 9.08], [0.47, 7.54, 5.01], [3.58, 10.37, 6.22], [7.96, 7.43, 4.99], [2.05, 2.12, 8.1], [0.6, 9.89, 3.78], [4.99, 9.16, 0.92], [7.72, 5.48, 8.64], [8.93, 0.19, 4.34], [2.34, 4.44, 3.08], [6.78, 2.95, 9.76], [1.03, 5.59, 1.04], [4.81, 4.04, 4.13], [9.62, 2.51, 5.33]], "Sn": [[5.13, 10.11, 4.88], [1.52, 4.14, 7.95], [7.68, 0.99, 2.74], [8.2, 6.14, 3.42], [8.4, 3.57, 8.79], [7.36, 6.17, 6.57], [1.41, 5.91, 4.11], [2.73, 1.79, 10.27], [2.88, 4.82, 1.11], [4.37, 3.97, 6.13], [9.45, 8.83, 4.56], [3.19, 8.59, 1.77], [3.15, 2.53, 3.48], [3.91, 7.03, 7.05], [7.77, 9.64, 7.54], [6.83, 8.78, 1.69]]}}, "density": {"method": "The volume that VASP's r²SCAN+rVV10 gave after the learned potential's quench.", "known_error": "It was 4% from the measured density (root mean square) in 45 oxide glasses and dense films.", "g_per_cm3": 6.08}, "thermal_conductivity": {"method": "Calculated by the harmonic theory of Allen and Feldman, in r²SCAN+rVV10 without spin, by our plane-wave PAW DFT code. That relaxed the cell's atoms again at its volume, to 0.003 eV/Å, and found its force constants by perturbation theory, at 500 eV and Γ. They were interpolated to 4×4×4 wavevectors, with the long-ranged forces of the Born charges. A mode's diffusivity sums its couplings to the others by the heat flux, and we gave that sum's delta function a Gaussian's standard deviation of 1.2 meV, which is four spacings of the lower half of the modes. The modes have Bose–Einstein statistics, and the structure is frozen at every temperature. Anharmonicity, the long free paths of sound waves, any electrons' heat and a film's interfaces are left out.", "known_error": "It usually reads low, and it failed its check on films. For about 55 bulk oxide glasses at room temperature, it gave a median 0.8 of the measured value, and 0.65 to 1.1 for eight in ten. About a quarter of those were measured as diffusivities, which we multiplied by our own heat capacities. For 19 oxide and nitride films the median was 0.8 too, but that range was 0.5 to 1.6, and it predicted the changes between one laboratory's films no better than assuming none. In–Zn and In–Ga–Zn oxides read 0.45 to 0.75, and no oxide of Hf or Zr could be checked. Other temperatures are nearly unchecked, and the cold values can be much lower still, as Si₃N₄'s was at 100 K.", "at_300_k_w_per_m_k": 0.86, "along_x_y_and_z_at_300_k_w_per_m_k": [0.925, 0.849, 0.807], "by_temperature_w_per_m_k": {"100 K": 0.437, "150 K": 0.602, "200 K": 0.719, "250 K": 0.802, "300 K": 0.86, "400 K": 0.933, "500 K": 0.974, "600 K": 0.998}}, "dielectric_response": {"method": "Perturbation theory in r²SCAN+rVV10 by our DFT code, on a shifted 2×2×2 mesh, with the ions' part from the harmonic modes at Γ. One soft mode can dominate that part in a cell.", "known_error": "These weren't themselves checked against measurements. In 356 oxide cells both constants were a median 2% above those of a method in VASP, whose static constant erred by about 25% against measured oxides. That one was 1.6 to 1.8 times too high for five of nine films with much La or Zr, and only 0.4 to 0.6 of the four highest measured constants, those of Nb₂O₅, SrTa₂O₆, LaLuO₃ and a bismuth borate.", "electronic_dielectric_constant": 4.04, "static_dielectric_constant": 15.1, "mean_born_charges_e": {"Al": 3.0, "Ga": 3.04, "In": 3.22, "O": -2.05, "Sn": 4.1}}, "run_times": ["r²SCAN+rVV10 relaxation, perturbation theory with a field and Allen–Feldman sums in our DFT code (98 atoms): 496 s on 16 vCPUs (AMD EPYC)."]}